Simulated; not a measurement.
{"formula": "ScMn2SiC", "space_group": "Cmcm", "property": "plasma frequency and Fermi velocity", "method": {"name": "r²SCAN", "program": "The DFT code and BoltzTraP2 26.3.1", "known_error": "In our tests on 28 metals, its plasma frequencies missed the measured ones by 13% in the median and were mostly too high, most of all in the magnets Fe and FeSn, at 1.7 and 2.6 times the measured."}, "notes": ["BoltzTraP2 interpolated the bands from 285 irreducible k-points. The sums over the Fermi surface are at 300 K, without spin–orbit coupling. The plasma frequency is Drude's, unscreened. All electrons are taken to have one mean free path λ, which isn't calculated. Correlations that make electrons heavier are left out.", "These are the figures of the magnetic order that is given, and can change much with that order.", "The remaining notes are on the crystal's structure and ground state.", "r²SCAN can give a metal moments that are too large, or that the real one lacks, and can choose the wrong order."], "values": {"plasma_frequency_eV": 2.94, "rms_fermi_velocity_1e5_m_per_s": 3.24, "resistivity_times_mean_free_path_1e-16_ohm_m2": 19.5, "lowest_plasma_frequency_eV": 2.41, "highest_plasma_frequency_eV": 3.22, "resistivity_times_mean_free_path_along_best_axis_1e-16_ohm_m2": 16.8, "resistivity_times_mean_free_path_along_worst_axis_1e-16_ohm_m2": 26.7, "spin_polarisation_of_current_percent": 28}, "structure": {"cell": {"a": 3.521, "b": 10.497, "c": 6.903}, "sites": [["Sc", "4c", 0, 0.4629, 0.25], ["Mn", "8f", 0, 0.1668, 0.0588], ["Si", "4c", 0, 0.7403, 0.25], ["C", "4a", 0, 0, 0]], "relaxed_in": "r²SCAN", "starting_structure": "a calculated one, made by putting other elements into a structure from the Materials Project or the Crystallography Open Database and relaxing it with the learned potential PET-OMat"}, "ground_state": {"method": "r²SCAN", "program": "dft", "energy_above_hull_meV_per_atom": 28, "magnetic_order": "ferromagnetic"}, "notes_on_the_results": {"notes": ["The plasma frequency is 3.22 eV along c, 3.13 along b and 2.41 along a, with a root mean square of 2.94.", "The resistivity times λ is 16.8 × 10⁻¹⁶ Ω m² along c, 17.7 along b and 26.7 along a, with a harmonic mean of 19.5.", "The mean plasma frequency is 2.36 eV for the majority spin and 1.76 eV for the minority spin, which add in squares. In these sums the two spins have 0.19 and 0.21 states per eV and atom, with root-mean-square velocities of 3.77 and 2.67 × 10⁵ m/s. With one relaxation time, the current's spin polarisation is 28%, in favour of the majority spin."]}, "run_times": {"this_property": ["r²SCAN single point with band energies, 3 runs (10 atoms, 750 k-points, spin-polarised): from 23 s (bands at 120 k-points) to 27 s (bands at 285 k-points) on 16 vCPUs (AMD EPYC), summing to 74 s.", "BoltzTraP2, band interpolation and Boltzmann transport, 2 runs (10 atoms, 9 bands): 5 s (120 irreducible k-points) and 6 s (285 irreducible k-points) on 4 vCPUs (AMD EPYC).", "Together these used 20 vCPU-minutes."]}}